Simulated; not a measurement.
{"formula": "KNa2BO3", "space_group": "Pmmn", "property": "point defect", "of": {"defect": "Ba on K's site"}, "method": {"name": "r²SCAN supercell at one k-point, searched from several starting structures in PBEsol, corrected for its size, and set against HSE06's band edges", "program": "VASP 6.6.1, with our DFT code for the band edges and the permittivity, and pydefect 0.10.1 for the correction", "known_error": "Twenty donors' levels were 0.15 eV from measured ones on average, but the seven deeper than 0.1 eV were 0.4 off and the worst 1.4; formation energies were 0.5 eV off for Schottky and Frenkel pairs, nearly all in halides, and a like calculation of neutral oxygen vacancies was 0.8 eV off."}, "notes": ["Charges from +1 to −1 were calculated, in a supercell of 56 atoms whose images lie 9.9 Å apart. There, at one mean-value k-point, away from Γ, VASP relaxed ten defect structures with PBEsol, and then, with r²SCAN, the best at each charge that the defect held. A relaxation stops, often at its first step in the second functional, once it is predicted to gain under 4 meV more in the first or 8 meV in the second, and that gain is counted. One that runs out of steps may have up to 50 meV left. The size correction (after Kumagai and Oba) uses a static permittivity of 6.1 to 6.6 by axis.", "The remaining notes are on the crystal's structure and ground state.", "The gap in r²SCAN is typically 20 to 30% too narrow, by our tests."], "caution": "Some of these results are doubtful; see the notes after them.", "values": {"host_band_gap_eV": 4.68, "stable_charges": [1, 0], "transition_levels": [{"charges": "+1/0", "above_valence_band_eV": 4.51, "below_conduction_band_eV": 0.17, "kind": "shallow donor"}], "formation_energy_with_fermi_level_at_valence_band_top_eV": {"+1": -2.39, "0": 2.11}, "formation_energy_with_fermi_level_in_mid_gap_eV": -0.05, "growth_for_these_energies": {"favours_the_defect": "most", "chemical_potentials_from_elements_at_0_K_eV": {"Ba": -1.41, "K": 0.0}, "in_equilibrium_with": ["elemental Na", "solid NaBaBO₃ from the Materials Project"]}}, "structure": {"origin_choice": 2, "cell": {"a": 5.581, "b": 5.983, "c": 5.55}, "sites": [["K", "2a", 0.25, 0.25, 0.0779], ["Na", "4e", 0.25, 0.5208, 0.6255], ["B", "2b", 0.25, 0.75, 0.2041], ["O", "2b", 0.25, 0.75, 0.9558], ["O", "4f", 0.5371, 0.25, 0.6648]], "relaxed_in": "r²SCAN", "starting_structure": "a measured one from the Crystallography Open Database"}, "ground_state": {"method": "r²SCAN", "program": "our DFT code", "energy_above_hull_meV_per_atom": 0, "magnetic_order": "none"}, "notes_on_the_results": {"notes": ["Aligned by the mean electrostatic potential, HSE06's valence-band top lies 0.83 eV below r²SCAN's, and its conduction-band bottom 0.20 eV above r²SCAN's, whose gap is 3.65 eV with the supercell's settings. Unless it is said below, a deep level stays put while those edges move, so its depth changes by that edge's shift.", "The level (+1/0) is shallow: no deeper state of its electron was found by a search that began in PBEsol, and a hydrogen-like model with a calculated band mass of 0.51 free-electron masses binds it by roughly 0.17 eV.", "At a charge of +1, it has 6 O at 2.75 to 2.90 Å, 4 B at 3.03 to 3.20 Å and 2 Na at 3.12 Å, where K had 6 O at 2.80 to 3.07 Å, 2 Na at 2.99 Å and 4 B at 3.07 to 3.20 Å.", "At a charge of −1 the extra electrons spread widely from each of the search's usual starting structures that settled in PBEsol, whose conduction band lies too low. So four distorted starting structures were relaxed again at a k-point where that band lies 0.85 eV higher. None gave a settled structure with those electrons localised in the gap. A DX centre isn't ruled out.", "O₂ is taken as no richer than at 1000 K and 1 bar, and all else is at 0 K. With the Fermi level less than 2.39 eV above the valence-band top its energy is below zero, so it would form until it had pushed the Fermi level back.", "Only the nearest neighbours are listed, so longer bonds may be left out. HSE06 often makes so wide a gap too narrow, by a few tenths of an eV or, in the widest, by over 2 eV, so levels may lie further from one edge or both than is given, and one just inside the true gap may be missed. The edges' error also passes into the formation energies of charged states, and of those with a shallow or localised carrier."]}, "run_times": {"this_property": ["Our DFT code, r²SCAN single point (14 atoms, 54 k-points): 7 s on 4 vCPUs (AMD EPYC).", "Our DFT code, HSE06 single point (14 atoms, 36 k-points): 19 s on 16 vCPUs (AMD EPYC).", "Our DFT code, r²SCAN single point with band energies (14 atoms, 108 k-points, bands at 4 k-points): 9 s on 4 vCPUs (AMD EPYC).", "Our DFT code, r²SCAN DFPT Γ-point phonons, permittivity and Born charges with their ground state (14 atoms, 54 k-points, further k-points of its own for the field's response): 24 s on 16 vCPUs (AMD EPYC).", "pydefect, finite-size charge corrections, 9 runs: 2 to 3 s each on 4 vCPUs (AMD EPYC), summing to 20 s.", "Its runs, timed or not, include those on the perfect crystal, and any on an element, but not those behind its hull of competing phases."]}}